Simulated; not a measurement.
{"formula": "CrPaCl6", "space_group": "C2/m", "property": "refractive index and optical absorption", "method": {"name": "r²SCAN+U+rVV10 by independent particles, moved to HSE06's gap, without excitons, local fields, phonons or spin–orbit coupling", "program": "dft", "known_error": "We have no test on magnets, and in our tests on 54 other crystals with direct gaps over 1.2 eV, it missed the refractive index measured below the gap by 3% on average."}, "notes": ["Spin–orbit coupling, which is left out, splits a partly filled f shell, and may change the gap and this spectrum markedly.", "The onsets share the error of HSE06's gap. We have no test on such magnets, and in our tests on four magnetic dioxides of actinides HSE06 missed the measured gap by 0.3 eV on average.", "Coordinates of k are in the reciprocal axes of the conventional cell.", "The remaining notes are on the crystal's structure and ground state.", "Few compounds of Pa have been made, so a missing competing phase is likelier than usual.", "A partly filled 5f shell has several states in r²SCAN, and a calculation can end in one that is up to 0.1 eV per atom above the lowest, with another gap and another ranking of the magnetic orders.", "r²SCAN puts the filled 5f levels of protactinium too high and the empty ones too low, so the real gap may be much wider than r²SCAN's, as it was by 1.5 to 2 eV in our tests of three dioxides.", "With spin–orbit coupling a gap in r²SCAN+U+rVV10 is usually too narrow, so it needn't be nearer the real one than the gap without.", "r²SCAN+U+rVV10 can choose the wrong magnetic order, or give one to a crystal that really has none."], "caution": "The crystal's structure or ground state is in some doubt; see the notes after the results.", "structure": {"cell": {"a": 6.523, "b": 10.756, "c": 6.513, "beta": 109.45}, "sites": [["Cr", "2a", 0, 0, 0], ["Pa", "2d", 0, 0.5, 0.5], ["Cl", "4i", 0.2608, 0, 0.7481], ["Cl", "8j", 0.221, 0.16, 0.2295]], "relaxed_in": "r²SCAN+U+rVV10 (U = 1 eV on Cr)", "starting_structure": "a calculated one from the Alexandria database"}, "values": {"refractive_index_at_long_wavelengths": 1.81, "electronic_permittivity": 3.29, "refractive_index_at_589_nm": 1.85, "refractive_index_at_589_nm_by_polarisation": {"along b": 1.78, "at 54° from a": 1.85, "at 34° from c": 1.92}, "birefringence_at_long_wavelengths": 0.116, "birefringence_at_589_nm": 0.14, "abbe_number": 29, "onset_of_direct_absorption_at_1_per_μm_eV": 4.32, "onset_above_band_gap_eV": 1.54, "onset_of_direct_absorption_at_10_per_μm_eV": 4.38, "direct_absorption_at_589_nm_per_μm": 0, "efficiency_of_an_ideal_solar_cell_0.5_μm_thick_by_direct_absorption_percent": 1.6}, "ground_state": {"method": "r²SCAN+U+rVV10", "program": "dft", "energy_above_hull_meV_per_atom": 41, "magnetic_order": "ferromagnetic", "kind_of_order_is_decided_in_this_method": false}, "notes_on_the_results": {"notes": ["Every transition is moved up by 2.12 eV, which makes the least direct gap 2.81 eV, as in HSE06. The band gap in HSE06 is 2.78 eV, and without phonons nothing is absorbed between the two.", "The transition across r²SCAN+U+rVV10's least direct gap, at the zone-boundary point k = (0, 1, 0.5), is forbidden or nearly so: its Kane energy 2|p|²/m is under 0.01 eV. No transition at that point up to 3.0 eV higher has a mean Kane energy of 1 eV.", "Direct absorption that is under 1 per μm, but can still matter in a thick piece, begins at the least direct gap of 2.81 eV.", "Some polarisation reaches 1 per μm at 2.82 eV, and each has done so by 4.36 eV. But they don't all reach it at once until 4.64 eV.", "Up to 10 eV, the mean ε₂, smoothed by 0.1 eV, has peaks of 2.4 at 4.5 eV, 0.52 at 5.6 eV, 3.0 at 7.0 eV and 4.3 at 8.5 eV.", "Sunlight (AM1.5G) offers 3.3 mA/cm² above the band gap of 2.78 eV, of which a film 500 nm thick on a mirror, with no reflection at its front, absorbs 0.7. With only the radiative loss of a perfect absorber with that gap, a film's efficiency would be 1.6%. That is as uncertain as the absorption near the edge.", "The shift exceeds the gap that it corrects, so the strength of the absorption near the edge is uncertain. Where that absorption is strong, the index is uncertain too, even at long wavelengths. In a magnet one shift for all transitions is crude, and those within an ion's own shell, which colour many such crystals, are missing. Local fields would lower the index and the absorption most for light polarised perpendicular to its layers. In our tests on four layered semiconductors, that index less the one within the layers was 0.2 to 0.6 too high, so a large birefringence may be half the real one, and a small one many times too small or of the wrong sign. With Pa, spin–orbit coupling could lower the edge by anything from almost nothing to about 1.2 eV, and no value from this spectrum is corrected for that. If p, d or f levels of Pa form a band edge, spin–orbit coupling mixes them, which can brighten a weak or forbidden transition, though not one that parity forbids, and can shrink the spread between polarisations. r²SCAN+U+rVV10 misplaces the f levels of Pa, so the transitions from or to them are unreliable.", "The remaining notes are on the crystal's structure and ground state.", "The ground state's moments on protactinium are the spins alone, without the orbital moments that spin–orbit coupling brings. The real moments on protactinium, and their order, may be quite different, or they may vanish.", "The magnetic order is undecided, since the lowest states are too close to rank with confidence."]}, "run_times": {"this_property": ["HSE06 single point with band energies, with its SCF unconverged, 2 runs (8 atoms, 36 k-points, bands at 4 k-points, spin-polarised): 25 to 72 s each on 16 vCPUs (Intel Xeon).", "PBEsol+U single point, 2 runs (8 atoms, 18 k-points, spin-polarised): 11 to 16 s each on 4 vCPUs (Intel Xeon).", "PBEsol+U search for the lowest filling of the orbitals (8 atoms, 18 k-points, spin-polarised, light settings): 2.7 min on 4 vCPUs (Intel Xeon).", "HSE06 single point with band energies (8 atoms, 36 k-points, bands at 4 k-points, spin-polarised): 92 s on 16 vCPUs (Intel Xeon).", "r²SCAN+U+rVV10 single point with independent-particle optics, 2 runs (8 atoms, 192 k-points, spin-polarised): 20 s (1 k-point for the optics, 30 empty bands) and 4.2 min (57 empty bands, k·p interpolation between the k-points) on 16 vCPUs (Intel Xeon).", "Together these used 2.3 vCPU-hours."]}}